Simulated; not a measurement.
{"formula": "NaBaPt2Pb4", "space_group": "Amm2", "property": "plasma frequency and Fermi velocity", "method": {"name": "r²SCAN", "program": "The DFT code and BoltzTraP2 26.3.1", "known_error": "In our tests on 28 metals, its plasma frequencies missed the measured ones by 13% in the median and were mostly too high, most of all in the magnets Fe and FeSn, at 1.7 and 2.6 times the measured."}, "notes": ["BoltzTraP2 interpolated the bands from 430 irreducible k-points. The sums over the Fermi surface are at 300 K, without spin–orbit coupling. The plasma frequency is Drude's, unscreened. All electrons are taken to have one mean free path λ, which isn't calculated. Correlations that make electrons heavier are left out."], "structure": {"cell": {"a": 8.02, "b": 4.563, "c": 11.863}, "sites": [["Na", "2a", 0, 0, 0], ["Ba", "2b", 0.5, 0, 0.1228], ["Pt", "2a", 0, 0, 0.2714], ["Pt", "2b", 0.5, 0, 0.8492], ["Pb", "4c", 0.1964, 0, 0.7142], ["Pb", "4c", 0.2897, 0, 0.4142]], "relaxed_in": "r²SCAN", "starting_structure": "a calculated one from the Open Quantum Materials Database"}, "values": {"plasma_frequency_eV": 3.67, "rms_fermi_velocity_1e5_m_per_s": 6.56, "resistivity_times_mean_free_path_1e-16_ohm_m2": 24.9, "lowest_plasma_frequency_eV": 3.46, "highest_plasma_frequency_eV": 3.87, "resistivity_times_mean_free_path_along_best_axis_1e-16_ohm_m2": 22.0, "resistivity_times_mean_free_path_along_worst_axis_1e-16_ohm_m2": 27.2}, "ground_state": {"method": "r²SCAN", "program": "dft", "energy_above_hull_meV_per_atom": 2, "magnetic_order": "none"}, "notes_on_the_results": {"notes": ["The plasma frequency is 3.87 eV along b, 3.66 along c and 3.46 along a, with a root mean square of 3.67. On their own k-mesh, these sums have 0.32 states per eV and atom at the Fermi level.", "The resistivity times λ is 22.0 × 10⁻¹⁶ Ω m² along b, 26.3 along c and 27.2 along a, with a harmonic mean of 24.9."]}, "run_times": {"this_property": ["r²SCAN single point with band energies (8 atoms, 240 k-points, bands at 70 k-points): 43 s on 4 vCPUs (Intel Xeon).", "r²SCAN single point with band energies, 4 runs (8 atoms, 240 k-points): from 19 s to 80 s (both of those: bands at 320 k-points) on 16 vCPUs, summing to 2.5 min.", "BoltzTraP2, band interpolation and Boltzmann transport, 3 runs (8 atoms, 5 bands): from 5 s (70 irreducible k-points) to 6 s (172 irreducible k-points) on 4 vCPUs (Intel Xeon), summing to 16 s.", "Together these used 44 vCPU-minutes."]}}